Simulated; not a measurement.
{"formula": "Nb2Co2In", "space_group": "P4/mbm", "property": "relaxed structure and formation energy", "method": {"name": "r²SCAN", "program": "dft", "known_error": "On magnetic metals in our tests, it missed measured formation enthalpies by 0.08 eV per atom and volumes by 2% on average. Its competing phases and elements may have used any of our builds. Put on one zero, their energies agreed within 0.13 meV per atom in nine of ten, but about one magnetic run in fifty ended in another state."}, "notes": ["A learned potential took the relaxation's first steps, and DFT finished it. No distortion of lower symmetry was looked for, except any that an order of spins or orbitals brings, so the crystal may be unstable against one.", "The hull is built from a list of measured and predicted phases of these elements, in the same method. Most of those were relaxed by a learned potential and then loosely by DFT, which in a few left the potential's cell as it was.", "In our tests the cohesive energies of 22 transition metals missed by 0.4 eV per atom on average, and a compound carries its elements' errors in proportion.", "The states at the Fermi level are averaged over about 0.1 eV.", "Our list of phases has no other structure of this formula, so none was compared.", "r²SCAN puts the magnetic metals Cr, Fe and Co too low in energy beside many of their compounds, so one that has been made can seem unstable, most of all where that element is among its competing phases. In our tests, the formation energies of CoSb, Co₂P, Zr₂Co, HfCo₂, FeGe, FeSi and Cr₃Si lay about 0.1 to 0.2 eV per atom above measured ones, but those of Pt's alloys with Cr or Fe (CrPt₃, FePt, FePt₃ and Fe₃Pt) lay about as far below.", "r²SCAN can give a metal moments that are too large, or that the real one lacks, and can choose the wrong order."], "values": {"formation_energy_eV_per_atom": -0.101, "energy_above_hull_meV_per_atom": 29, "cohesive_energy_eV_per_atom": 5.04, "band_gap_eV": 0.0, "states_at_fermi_level_per_eV_per_atom": 0.4, "unenhanced_sommerfeld_coefficient_mJ_per_K2_per_mol_of_atoms": 0.95, "density_g_per_cm3": 8.99, "volume_Å3_per_atom": 15.46, "magnetic_order": "antiferromagnetic", "kind_of_order_is_decided_in_this_method": true, "net_moment_μB_per_formula_unit": 0.0, "dimensions_of_bonding": 3, "is_polar": false, "nearest_neighbours_Å": {"Co–Co": 2.56, "Nb–Co": 2.57, "Co–In": 2.77}, "neighbours": {"Nb": "6 Co (2 at 2.57 and 4 at 2.61 Å), 4 In at 3.05 Å and 3 Nb (2 at 3.11 and 1 at 3.31 Å)", "Co": "1 Co at 2.56 Å, 6 Nb (2 at 2.57 and 4 at 2.61 Å) and 2 In at 2.77 Å", "In": "4 Co at 2.77 Å, 8 Nb at 3.05 Å and 2 In at 3.11 Å"}, "lowest_mixture_of_other_formulas": [{"formula": "NbCo", "space_group": "Pm-3m", "share_of_atoms": 0.571, "formation_energy_eV_per_atom": -0.127, "structure_is_from": "the Materials Project"}, {"formula": "Co2NbIn", "space_group": "Fm-3m", "share_of_atoms": 0.229, "formation_energy_eV_per_atom": -0.133, "structure_is_by_analogy": true}, {"formula": "Nb2In5", "space_group": "P4/mbm", "share_of_atoms": 0.2, "formation_energy_eV_per_atom": -0.135, "structure_is_by_analogy": true}], "energy_above_that_mixture_meV_per_atom": 29}, "structure": {"cell": {"a": 7.052, "c": 3.108}, "sites": [["Nb", "4g", 0.1661, 0.6661, 0], ["Co", "4h", 0.3716, 0.8716, 0.5], ["In", "2b", 0, 0, 0.5]], "relaxed_in": "r²SCAN", "before_relaxation": {"source": "a calculated one from the Alexandria database", "space_group": "P4/mbm", "cell": {"a": 7.094, "c": 3.092}, "sites": [["Nb", "4g", 0.1683, 0.6683, 0], ["Co", "4h", 0.3743, 0.8743, 0.5], ["In", "2b", 0, 0, 0.5]]}}, "notes_on_the_results": {"notes": ["The formation energy is relative to bcc Nb, ferromagnetic fcc Co (lower in r²SCAN than its usual form) and tetragonal In."]}, "run_times": {"relaxation_and_ground_state": ["The learned potential PET-OMat, first guess at the structure, which DFT may not use (10 atoms): 9 s on 4 vCPUs (Intel Xeon).", "r²SCAN single point, 9 runs: from 11 s (10 atoms, 72 k-points, spin-polarised) to 50 s (20 atoms, 108 k-points, spin-polarised, light settings) on 4 vCPUs (AMD EPYC), summing to 3.9 min.", "r²SCAN single point, 7 runs (spin-polarised): from 11 s (20 atoms, 108 k-points, light settings) to 30 s (10 atoms, 550 k-points) on 16 vCPUs (AMD EPYC), summing to 2.1 min.", "r²SCAN relaxation, 3 runs (10 atoms, 252 k-points, spin-polarised): from 13 s (5 steps) to 26 s (6 steps) on 16 vCPUs (AMD EPYC), summing to 55 s.", "r²SCAN single point with band energies (10 atoms, 550 k-points, bands at 233 k-points, spin-polarised): 34 s on 16 vCPUs (AMD EPYC).", "Together these used 73 vCPU-minutes."]}}